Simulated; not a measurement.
{"formula": "C6H10N2Na2O10S2Zn", "space_group": "P2_1/c", "property": "Bader charges", "method": {"name": "r²SCAN+rVV10, with Bader's analysis of the density", "program": "our DFT code", "known_error": "In our tests on over 100 crystals, our DFT code's and VASP's mean charges of an element differed by 0.01 e in the median, and by about 0.3 e at most, in perchlorates, where our DFT code's match a calculation with all the electrons."}, "notes": ["Sites are numbered by element in the order of the structure's list, and are given only where an element's atoms differ by 0.05 e or more.", "A Bader charge is not an oxidation state: in a salt it's usually smaller, and in an alloy it also counts how the atoms share the space.", "Our own script averages the atoms' charges, and gives any maximum of the density on a bond between two like atoms of a non-metal or metalloid to those atoms.", "The remaining notes are on the crystal's structure and ground state.", "The gap in r²SCAN+rVV10 is typically 20 to 30% too narrow, by our tests."], "values": {"mean_charges_e": {"Na": 0.9, "Zn": 1.37, "C": 0.65, "O": -1.37, "N": -1.16, "H": 0.23, "S": 3.35}, "charges_of_unlike_sites_e": {"C1": 1.76, "C2": 0.36, "C3": -0.17, "O1": -1.26, "O2": -1.28, "O3": -1.43, "O4": -1.44, "O5": -1.45, "H1": 0.45, "H2": 0.42, "H3": 0.04, "H4": 0.12, "H5": 0.1}, "mean_basin_volumes_Å3": {"Na": 8.6, "Zn": 9.1, "C": 6.7, "O": 16.7, "N": 13.1, "H": 5.1, "S": 5.0}}, "structure": {"cell": {"a": 13.081, "b": 6.123, "c": 8.432, "beta": 98.59}, "sites": [["Na", "4e", 0.466, 0.1207, 0.3062], ["Zn", "2a", 0, 0, 0], ["C", "4e", 0.0643, 0.6054, 0.2037], ["C", "4e", 0.1638, 0.5098, 0.2996], ["C", "4e", 0.2377, 0.6999, 0.3465], ["O", "4e", 0.0183, 0.0951, 0.2368], ["O", "4e", 0.0745, 0.6919, 0.0725], ["O", "4e", 0.3583, 0.5078, 0.5795], ["O", "4e", 0.3962, 0.0385, 0.8059], ["O", "4e", 0.4299, 0.6911, 0.9421], ["N", "4e", 0.1416, 0.1127, 0.9402], ["H", "4e", 0.1212, 0.2319, 0.4048], ["H", "4e", 0.2051, 0.1161, 0.0258], ["H", "4e", 0.198, 0.0955, 0.7165], ["H", "4e", 0.2098, 0.6983, 0.9376], ["H", "4e", 0.2456, 0.7027, 0.7408], ["S", "4e", 0.3645, 0.6123, 0.425]], "relaxed_in": "r²SCAN+rVV10", "starting_structure": "a measured one from the Crystallography Open Database"}, "ground_state": {"method": "r²SCAN+rVV10", "program": "our DFT code", "energy_above_hull_meV_per_atom": 138, "magnetic_order": "none"}, "notes_on_the_results": {"notes": ["The basins leave out 4% of the cell, where the density is under 0.001 electrons per bohr³."]}, "run_times": {"this_property": ["Our DFT code, r²SCAN+rVV10 single point with Bader charges (66 atoms, 60 k-points): 53 s on 16 vCPUs (AMD EPYC)."]}}